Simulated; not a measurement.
{"formula": "Sc2CrInC", "space_group": "P4/mmm", "property": "Bader charges", "method": {"name": "r²SCAN, with Bader's analysis of the density", "program": "our DFT code", "known_error": "In our tests on over 100 crystals, our DFT code's and VASP's mean charges of an element differed by 0.01 e in the median, and by about 0.3 e at most, in perchlorates, where our DFT code's match a calculation with all the electrons."}, "notes": ["A Bader charge is not an oxidation state: in a salt it's usually smaller, and in an alloy it also counts how the atoms share the space.", "Our own script averages the atoms' charges, and gives any maximum of the density on a bond between two like atoms of a non-metal or metalloid to those atoms.", "Electrons between the atoms, as in an electride, count as an atom's unless the density has a maximum there.", "The remaining notes are on the crystal's structure and ground state.", "r²SCAN puts the magnetic metals Cr, Fe and Co too low in energy beside many of their compounds, so one that has been made can seem unstable, most of all where that element is among its competing phases.", "r²SCAN can give a metal moments that are too large, or that the real one lacks, and can choose the wrong order."], "values": {"mean_charges_e": {"Sc": 1.56, "Cr": 0.56, "In": -1.54, "C": -2.15}, "mean_basin_volumes_Å3": {"Sc": 11.1, "Cr": 15.1, "In": 32.1, "C": 15.4}}, "structure": {"cell": {"a": 4.531, "c": 4.129}, "sites": [["Sc", "2e", 0, 0.5, 0.5], ["Cr", "1a", 0, 0, 0], ["In", "1c", 0.5, 0.5, 0], ["C", "1b", 0, 0, 0.5]], "relaxed_in": "r²SCAN", "starting_structure": "a calculated one from the Alexandria database"}, "ground_state": {"method": "r²SCAN", "program": "our DFT code", "energy_above_hull_meV_per_atom": 28, "magnetic_order": "antiferromagnetic"}, "run_times": {"this_property": ["Our DFT code, r²SCAN single point with Bader charges (10 atoms, 512 k-points, spin-polarised): 53 s on 4 vCPUs (Intel Xeon)."]}}